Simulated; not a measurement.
{"formula": "Ag3VSe3S", "space_group": "R3m", "property": "effective masses", "method": {"name": "r²SCAN+rVV10 without spin–orbit coupling or phonons, as the bare bands' conductivity masses, averaged over each edge's carriers at 300 K", "program": "The DFT code and BoltzTraP2 26.3.1"}, "notes": ["A carrier's mass is the harmonic mean over directions.", "The distance to the next band is the least at one k-point, among the states within 0.1 eV of the edge.", "Coordinates of k are in the reciprocal axes of the conventional cell.", "The remaining notes are on the crystal's structure and ground state.", "r²SCAN+rVV10 puts Cu's and Ag's filled d levels too high, so such a compound's gap is typically 0.6 to 1.1 eV too narrow, and can close."], "caution": "Some of these results are doubtful; see the notes after them.", "structure": {"cell": {"a": 8.378, "c": 10.852}, "sites": [["Ag", "9b", 0.1674, 0.8326, 0], ["V", "3a", 0, 0, 0.1655], ["Se", "9b", 0.1562, 0.8438, 0.2374], ["S", "3a", 0, 0, 0.9614]], "relaxed_in": "r²SCAN+rVV10", "starting_structure": "a calculated one from the Open Quantum Materials Database"}, "values": {"electron_mass_mₑ": 5.2, "electron_masses_by_direction_mₑ": {"in the ab plane": 5.4, "along c": 5.0}, "electron_density_of_states_mass_mₑ": 12, "effective_density_of_conduction_states_at_300_K_per_cm3": 1e+21, "conduction_bottom_at": "Γ", "distance_to_the_next_conduction_band_eV": 0.0, "hole_mass_mₑ": 0.83, "hole_masses_by_direction_mₑ": {"in the ab plane": 0.82, "along c": 0.84}, "hole_density_of_states_mass_mₑ": 0.88, "effective_density_of_valence_states_at_300_K_per_cm3": 2.1e+19, "valence_top_at": "zone-boundary point k = (0, 0, 1.5)", "distance_to_the_next_valence_band_eV": 0.06}, "ground_state": {"method": "r²SCAN+rVV10", "program": "dft", "energy_above_hull_meV_per_atom": 92, "magnetic_order": "none"}, "notes_on_the_results": {"notes": ["Two bands meet at the conduction bottom.", "HSE06 puts the conduction bottom at zone-boundary point k = (0.5, 0, 0.5), so the electrons' masses may differ from these.", "The gap of these bands, 0.76 eV, is well under HSE06's with spin–orbit coupling, 1.53, so their edges may be other states than the real ones, or have other shapes."], "on_the_method": {"known_error": "We have no test on bands as narrow as its electrons', whose masses depend strongly on the functional, and whose real carriers often hop as small polarons."}}, "run_times": {"this_property": ["r²SCAN+rVV10 single point with band energies (8 atoms, 108 k-points, bands at 35 k-points): 16 s on 4 vCPUs (AMD EPYC).", "r²SCAN+rVV10 single point with band energies, 4 runs (8 atoms, 108 k-points): from 16 s (bands at 218 k-points) to 22 s (bands at 320 k-points) on 16 vCPUs (AMD EPYC), summing to 78 s.", "BoltzTraP2, band interpolation and Boltzmann transport (8 atoms, 5 bands, 466 irreducible k-points): 4 s on 4 vCPUs (AMD EPYC).", "Together these used 22 vCPU-minutes."]}}